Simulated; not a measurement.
{"material": "A monolayer of NbOBr₂, of NbOI₂'s type, at +4% strain along x (with y held)", "series": ["A monolayer of NbOBr₂: the strain along x (with y held) changes"], "method": "Plane-wave PAW DFT in VASP, with static nuclei and a dipole correction, for a free-standing layer. It's relaxed in r²SCAN+rVV10 at 700 eV and 8×6 k-points, and everything is relaxed again in each of r²SCAN, PBEsol and LDA. The strain is from each method's own relaxed lattice (positive is tensile), and is held. No larger cell was tried, so an antipolar or other form could lie lower. HSE06 gives single points on the r²SCAN+rVV10 structures, at 450 eV and 6×4 k-points. Levels are generalised Kohn–Sham ones, on the mesh and the lines of symmetry, or for HSE06 on its mesh and at the main method's edges and valleys. Spin–orbit coupling is left out unless it's named, and starts with spin were tried in r²SCAN+rVV10. The layer's type of structure is assumed, and it may never have been made in that form. The polar form is tested by shaking it and relaxing it again without symmetry, in one cell. A reversal is the same in every cell, on the polar form's lattice. Its path is a climbing-image elastic band without symmetry, by way of the lowest of several forms that lie midway between the polarities. Any other of those that lies under that band's top gets a band too, and the lowest top, to within 1%, is the barrier. It's tested for a lower way beside it, by its curvatures or, if it's a midway form, by a shake. HSE06's barrier is only the highest of its energies at the summits and wells of r²SCAN+rVV10's path, and not its own saddle's. Real layers switch by nuclei and moving walls, so the barrier gives no coercive field or Curie temperature. The FFT grids are set by hand, so that compared runs share them, and VASP warns wherever one is under its accurate size.", "definitions": "The layer has metal–oxygen chains along x, which halogens bridge along y, in a rectangular cell of 8 atoms. Its polar shift is the metals' along x, from midway between their oxygens. The pairing is the difference between the long and short metal–metal distances along y. The polarisation is the dipole per area, from Berry phases on the straight way from no shift, and the effective charge is a metal's share of that dipole over the shift. The barrier is the top of the path over the polar form, with that form's lattice held.", "known_errors": ["Against measurements, r²SCAN+rVV10's mean absolute error, as a share of their mean, is 0.4% for lattice constants (16 values; 8% in changes between like cases, with 15 of 16 the right way; mark met); 21% for polar displacements in the types of NbOI₂ and CuInP₂S₆ (8 values, mostly too low; 33% in changes between like cases, with 5 of 5 the right way; mark missed); 5% for the metals' pairing in NbOI₂'s type (3 values, mostly too high; 16% in changes between like cases, with 3 of 3 the right way; mark met); and it's right on whether one cell is polar, antipolar or centred for 17 of 17 compounds (mark met). The marks are our own, and were set beforehand. Nearly all those measurements are of bulk crystals, and some at room temperature. They don't include the lattices of SnS, SnSe, GeS or GeSe, on which the methods differ far more.", "Polarisations and barriers weren't checked against measurements. In an early sample of these monolayers, r²SCAN+rVV10's barriers differ from the RPA's by 4.6% (4 cases, mostly above, and 8% at worst). A barrier depends steeply on the lattice. Repeats with other shakes and four times the search found no lower form, and moved the relaxed barriers by up to 0.2 meV a cell in SnS, GeSe and In₂Se₃, and 2.5 meV (0.9%) in CuInP₂S₆.", "In an early sample, Quantum ESPRESSO differs from VASP by 0.1% (2 cases, mostly below, and 0.8% at worst) in the polarisation, and 3.0% (2 cases, and 47% at worst) in the barrier. Each such percentage is the sum of the differences' sizes over the sum of the values'. A later case can differ by more than the sample's worst.", "Band edges and gaps weren't checked against measurements. These methods' gaps, HSE06's included, are usually under a free layer's quasiparticle gap."], "verdict": {"r²SCAN+rVV10": "The polar form is a local minimum.", "r²SCAN": "The polar form is a local minimum.", "PBEsol": "The polar form is a local minimum.", "LDA": "The polar form is a local minimum.", "methods_agree_on_whether_it_has_a_stable_polar_form": "yes"}, "form_relaxed_from_a_polar_start": {"r²SCAN+rVV10": {"lattice_A": [4.024, 6.999], "thickness_A": 4.18, "polar_shift_A": 0.235, "pairing_A": 0.99}, "r²SCAN": {"lattice_A": [4.041, 7.033], "thickness_A": 4.18, "polar_shift_A": 0.249, "pairing_A": 1.001}, "PBEsol": {"lattice_A": [4.018, 6.966], "thickness_A": 4.14, "polar_shift_A": 0.227, "pairing_A": 0.959}, "LDA": {"lattice_A": [3.966, 6.903], "thickness_A": 4.12, "polar_shift_A": 0.188, "pairing_A": 0.94}, "r²SCAN+rVV10_bonds_A": ["Nb: 1 O at 1.78, 1 O at 2.25, 2 Br at 2.59, 2 Br at 2.68"], "tension_along_x_and_y_N_per_m": {"r²SCAN+rVV10": [3.13, 0.21], "r²SCAN": [2.83, 0.21], "PBEsol": [2.93, 0.23], "LDA": [3.69, 0.25]}, "polarisation_pC_per_m": {"r²SCAN+rVV10": 226.0, "r²SCAN": 232.0, "PBEsol": 226.0, "LDA": 200.0, "HSE06": 221.0}, "effective_charge_e": {"r²SCAN+rVV10": 8.4, "r²SCAN": 8.3, "PBEsol": 8.7, "LDA": 9.1, "HSE06": 8.2}, "gap_eV": {"r²SCAN+rVV10": 1.422, "r²SCAN": 1.448, "PBEsol": 1.126, "PBEsol with spin–orbit coupling": 1.12, "LDA": 0.998, "HSE06": 2.178}, "valence_and_conduction_edges_against_the_vacuum_above_eV": {"r²SCAN+rVV10": [-5.932, -4.51], "r²SCAN": [-5.915, -4.467], "PBEsol": [-5.617, -4.492], "PBEsol with spin–orbit coupling": [-5.609, -4.488], "LDA": [-5.813, -4.815], "HSE06": [-6.373, -4.195]}, "their_places": {"r²SCAN+rVV10": ["X", "Y"], "PBEsol with spin–orbit coupling": ["0.17 of the way from X to S", "Y"], "HSE06": ["X", "Y"]}}, "other_forms'_energies_on_that_lattice_meV_per_cell": {"with no polar shift": {"r²SCAN+rVV10": 351.44, "r²SCAN": 412.8, "PBEsol": 310.82, "LDA": 173.8, "HSE06": 481.74}, "with the cell's two metals shifted opposite ways": {"r²SCAN+rVV10": 25.47, "r²SCAN": 26.6, "PBEsol": 23.62, "LDA": 17.37}}, "reversal_with_the_lattice_held": {"barrier_meV_per_cell": {"r²SCAN+rVV10": 178.26, "r²SCAN": 208.48, "PBEsol": 158.22, "LDA": 89.58, "HSE06": 241.99}, "methods_agree_that_the_top_is_above_the_polar_form": "yes", "route": {"r²SCAN+rVV10": "By the form with the cell's two metals shifted opposite ways, with a top on each side of that.", "r²SCAN": "By the form with the cell's two metals shifted opposite ways, with a top on each side of that.", "PBEsol": "By the form with the cell's two metals shifted opposite ways, with a top on each side of that.", "LDA": "By the form with the cell's two metals shifted opposite ways, with a top on each side of that."}, "r²SCAN+rVV10_path": {"note": "The second half is the first one's image.", "distance_over_all_atoms_A": [0.0, 0.11, 0.18, 0.27, 0.41, 0.51], "energy_meV_per_cell": [0.0, 18.4, 95.5, 178.3, 52.7, 25.5], "polar_shift_A": [0.24, 0.22, 0.18, 0.12, 0.02, 0.0], "bonds_at_the_top_A": ["Nb: 1 O at 1.78, 1 O at 2.25, 2 Br at 2.58, 2 Br at 2.68", "Nb: 1 O at 2.01, 1 O at 2.02, 2 Br at 2.58, 2 Br at 2.67"], "largest_force_left_at_the_top_eV_per_A": 0.017}}, "r²SCAN+rVV10_structure_relaxed_from_a_polar_start": {"cell_A": [[4.0239, 0.0, 0.0], [0.0, 6.9988, 0.0], [0.0, 0.0, 19.0]], "fractional_positions": {"Nb": "0.0603 0.7854 0.5000; 0.0603 0.2146 0.5000", "O": "0.5018 0.7805 0.5000; 0.5018 0.2195 0.5000", "Br": "0.0001 0.0000 0.6100; 0.0001 0.0000 0.3900; 0.9887 0.5000 0.5926; 0.9887 0.5000 0.4074"}}, "run_times": ["r²SCAN+rVV10 relaxation in VASP, 6 runs (8 atoms): 693 to 2,684 s each on 16 vCPUs (AMD EPYC).", "r²SCAN+rVV10 single point and bands in VASP (8 atoms): 429 s on 32 vCPUs (AMD EPYC).", "r²SCAN+rVV10 relaxation in VASP, 3 runs (8 atoms): 1,016 to 1,200 s each on 32 vCPUs (AMD EPYC).", "r²SCAN+rVV10 elastic band in VASP, 4 runs (8 atoms): 1,816 to 2,637 s each on 32 vCPUs (AMD EPYC, Intel Xeon).", "r²SCAN+rVV10 Berry phases in VASP (8 atoms): 1,042 s on 32 vCPUs (AMD EPYC).", "r²SCAN relaxation in VASP, 3 runs (8 atoms): 862 to 1,826 s each on 16 vCPUs (AMD EPYC, Intel Xeon).", "r²SCAN single point and bands in VASP (8 atoms): 505 s on 32 vCPUs (AMD EPYC).", "r²SCAN relaxation in VASP, 3 runs (8 atoms): 748 to 822 s each on 32 vCPUs (AMD EPYC).", "r²SCAN elastic band in VASP, 3 runs (8 atoms): 2,041 to 5,153 s each on 32 vCPUs (AMD EPYC).", "r²SCAN Berry phases in VASP (8 atoms): 1,631 s on 32 vCPUs (AMD EPYC).", "PBEsol relaxation in VASP, 6 runs (8 atoms): 466 to 1,353 s each on 16 vCPUs (AMD EPYC, Intel Xeon).", "PBEsol single point and bands in VASP (8 atoms): 310 s on 32 vCPUs (AMD EPYC).", "PBEsol single point and bands with spin–orbit coupling in VASP (8 atoms): 1,308 s on 32 vCPUs (AMD EPYC).", "PBEsol elastic band in VASP, 3 runs (8 atoms): 1,836 to 2,042 s each on 32 vCPUs (AMD EPYC).", "PBEsol Berry phases in VASP (8 atoms): 842 s on 32 vCPUs (Intel Xeon).", "LDA relaxation in VASP, 6 runs (8 atoms): 259 to 1,164 s each on 16 vCPUs (AMD EPYC, Intel Xeon).", "LDA single point and bands in VASP (8 atoms): 250 s on 32 vCPUs (AMD EPYC).", "LDA elastic band in VASP, 2 runs (8 atoms): 2,022 to 3,156 s each on 32 vCPUs (AMD EPYC).", "LDA Berry phases in VASP (8 atoms): 1,166 s on 32 vCPUs (Intel Xeon).", "HSE06 single point in VASP, 4 runs (8 atoms): 777 to 1,518 s each on 32 vCPUs (AMD EPYC, Intel Xeon).", "r²SCAN+rVV10 single points with spin in VASP (8 atoms): 1,080 s on 32 vCPUs (AMD EPYC).", "r²SCAN+rVV10 single points with spin in VASP (8 atoms): 1,282 s on 16 vCPUs (AMD EPYC).", "HSE06 Berry phases in VASP (8 atoms): 2,784 s on 16 vCPUs (AMD EPYC)."]}